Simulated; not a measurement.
{"formula": "Tl2HgZn2I6", "space_group": "P-1", "property": "Bader charges", "method": {"name": "r²SCAN+rVV10, with Bader's analysis of the density", "program": "our DFT code", "known_error": "In our tests on over 100 crystals, our DFT code's and VASP's mean charges of an element differed by 0.01 e in the median, and by about 0.3 e at most, in perchlorates, where our DFT code's match a calculation with all the electrons."}, "notes": ["A Bader charge is not an oxidation state: in a salt it's usually smaller, and in an alloy it also counts how the atoms share the space.", "Our own script averages the atoms' charges, and gives any maximum of the density on a bond between two like atoms of a non-metal or metalloid to those atoms.", "The values leave out spin–orbit coupling.", "The remaining notes are on the crystal's structure and ground state.", "Without spin–orbit coupling, the gap in r²SCAN+rVV10 of a halide of Tl or Pb is typically about 10% too narrow.", "With spin–orbit coupling a gap in r²SCAN+rVV10 is usually too narrow, so it needn't be nearer the real one than the gap without."], "values": {"mean_charges_e": {"Tl": 0.62, "Hg": 0.0, "Zn": 0.79, "I": -0.47}, "mean_basin_volumes_Å3": {"Tl": 32.3, "Hg": 38.8, "Zn": 15.0, "I": 46.4}}, "structure": {"cell": {"a": 6.991, "b": 7.354, "c": 9.02, "alpha": 106.84, "beta": 92.32, "gamma": 110.18}, "sites": [["Tl", "2i", 0.1512, 0.8308, 0.2519], ["Hg", "1a", 0, 0, 0], ["Zn", "2i", 0.1816, 0.6893, 0.661], ["I", "2i", 0.231, 0.4472, 0.3876], ["I", "2i", 0.3128, 0.6219, 0.9001], ["I", "2i", 0.3069, 0.0599, 0.6603]], "relaxed_in": "r²SCAN+rVV10", "starting_structure": "a calculated one from the Alexandria database"}, "ground_state": {"method": "r²SCAN+rVV10", "program": "our DFT code", "energy_above_hull_meV_per_atom": 39, "magnetic_order": "none"}, "run_times": {"this_property": ["Our DFT code, r²SCAN+rVV10 single point with Bader charges (11 atoms, 100 k-points): 15 s on 16 vCPUs (AMD EPYC)."]}}